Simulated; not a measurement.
{"formula": "YTaO4", "space_group": "P2/c", "property": "relaxed structure and ground state", "method": {"name": "optB86b-vdW", "program": "VASP 6.6.1", "in_general": "The crystal is relaxed with density functional theory in VASP, a plane-wave PAW code, using optB86b-vdW, a nonlocal van der Waals functional, with spin. DFT starts from a learned potential's guess (PET-MAD or PET-OMat) where that lies near the starting structure, and from the starting structure too where the guess goes far. A few collinear magnetic orders are tried wherever a moment survives, and the relaxation keeps the starting symmetry unless such an order lowers it. All this is at 0 K, for perfectly ordered crystals, without zero-point energy, spin–orbit coupling or a Hubbard U. VASP gives the energies, forces and stresses, and our own optimiser moves the atoms and the cell, with the stress corrected for the finite cutoff."}, "values": {"volume_Å3_per_atom": 12.28, "density_g_per_cm3": 7.52, "formation_energy_eV_per_atom": -3.469, "band_gap_eV": 4.03, "least_direct_gap_eV": 4.42, "magnetic_order": "none"}, "structure": {"cell": {"a": 5.123, "b": 5.449, "c": 5.314, "beta": 96.59}, "sites": [["Y", "2e", 0, 0.2355, 0.25], ["Ta", "2f", 0.5, 0.6957, 0.25], ["O", "4g", 0.2506, 0.081, 0.5985], ["O", "4g", 0.2668, 0.4381, 0.9911]], "relaxed_in": "optB86b-vdW", "starting_structure": "a measured one from the Crystallography Open Database", "before_relaxation": {"space_group": "P2/c", "cell": {"a": 5.111, "b": 5.451, "c": 5.298, "beta": 96.45}, "sites": [["Y", "2e", 0, 0.2342, 0.25], ["Ta", "2f", 0.5, 0.6944, 0.25], ["O", "4g", 0.252, 0.084, 0.602], ["O", "4g", 0.268, 0.434, 0.989]]}}, "measured": ["Measured at an unlisted temperature: a = 5.111 Å, b = 5.451 Å, c = 5.298 Å and β = 96.45° (Brixner and Chen, Journal of the Electrochemical Society 130, 2435, 1983; COD 1535553). The relaxed volume is 0.5% larger. In the measured cell, the relaxed fractional coordinates put every atom within 0.03 Å of its measured place."], "notes_on_the_results": {"notes": ["Relaxed YTaO₄: space group P2/c, 12 atoms in the primitive cell, 12.28 Å³ per atom, 7.52 g/cm³", "Neighbours: Y has 8 O at 2.29 to 2.50 Å. Ta has 6 O (2 at 1.88, 2 at 1.99 and 2 at 2.22 Å). O1 has 1 Ta at 1.88 Å and 2 Y at 2.29 and 2.35 Å. O2 has 2 Ta at 1.99 and 2.22 Å and 2 Y at 2.33 and 2.50 Å. The shortest Ta–Ta distance is 3.41 Å, Y–Ta 3.49 Å and Y–Y 3.69 Å.", "Formation energy: −3.469 eV per atom, from hcp Y (space group P6_3/mmc), bcc Ta (space group Im-3m) and O₂ molecules.", "Magnetism: no moments survive from a start with parallel spins.", "Band gap (optB86b-vdW): 4.03 eV, indirect, from Γ to a point near k = (0.34, 0.5, 0.35). The least direct gap is 4.42 eV, at a point near k = (0.25, 0.29, 0.27). Here k is in the reciprocal axes of the conventional cell."]}, "run_times": {"this_calculation": ["VASP, optB86b-vdW single point, 2 runs (12 atoms): 2.0 min (36 k-points, spin-polarised, light settings) and 9.1 min (150 k-points) on 16 vCPUs (AMD EPYC).", "The learned potential PET-OMat, finite-difference Hessian to precondition DFT's relaxation (12 atoms): 13 s on 4 vCPUs (AMD EPYC).", "VASP, optB86b-vdW relaxation (12 atoms, 36 k-points, 5 steps): 3.6 min on 16 vCPUs (AMD EPYC).", "VASP, optB86b-vdW single point with band energies (12 atoms, 72 k-points, bands at 247 k-points): 4.6 min on 16 vCPUs (AMD EPYC).", "Together these used 5.2 vCPU-hours."]}}